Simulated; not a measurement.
{"material": "amorphous SiO₂/largely crystalline HfO₂ with an oxide layer of 50% Ho and 50% W", "family": "dipole layers between amorphous silica and largely crystalline hafnia", "design": {"dopant": "W", "codopant": "Ho", "share": 50}, "added_cations_1e14_per_cm2": {"Ho": 3.63, "W": 3.63}, "method": "Learned potentials made this structure. NEP89 quenched the two films, and PET-MAD relaxed them, and then, with every mass set to 25 u, melted the middle of the stack at 5000 K, held it at 3200 K for 4.5 ps, cooled it to 1400 K in 9 ps and then to 100 K, and relaxed it. r²SCAN in our DFT code at 500 eV (PAW, Γ point, dipole correction) then relaxed it for up to 12 steps, towards 0.12 eV/Å. Atoms tagged 0 stayed where the potentials put them, and those tagged 2 moved as one body. The undoped stacks' and crystalline oxides' values were calculated beforehand in our DFT code, with the same PAW files. A threshold shift is the vacuum step of a blank, which is the same stack with a layer of HfO₂, less this stack's. The learned potential is poor for open 4f shells, so it melted Y in place of Ho, and only the DFT relaxation tells the two apart. There Ho is trivalent, with its 4f electrons held in the core, so their levels are left out of the gap.", "check_against_measurements": "This method missed its check: for six elements, differences between mean shifts were 0.32 V off, where 0.25 was allowed and predicting no change gives 0.44. That supports a large change's direction, and not its size. The other quantities are unchecked. No measured shift was compared for Ho. No measured shift was compared for W.", "limits": "There is no silicon channel, gate metal or fixed charge, and the layer was put at the interface by hand. The potentials have no explicit long-range electrostatics. PET-MAD's energies favour large dipoles more than r²SCAN's do, so it probably exaggerates differences between layers. The slab's free faces can set its gap. The melt's height is fixed by an assumed volume for each oxide, which the added thickness mostly repeats.", "note": "This is one small glass. Its step scatters from glass to glass by 0.6 to 1.2 V, depending on the layer, so only the mean of many is a prediction. A state's shares are as our DFT code divides it among the atoms, and another division would give other shares.", "caution": "Some of these results are doubtful; see the notes after them.", "zero_of_the_shifts": "The blank only adds HfO₂ to HfO₂, which should shift nothing, yet its vacuum step lies 0.26 ± 0.05 V from that of the stack with no layer, for an unknown cause. So the zero of these shifts is unsure by about that much, and those from the blank were mostly more negative than the measured ones. This layer's mean shift is negative from the blank and positive from the stack with no layer, so the calculation doesn't show which way it moves a threshold.", "threshold_shift_of_all_cells_V": {"mean": -0.226, "standard_error": 0.082, "cells": 126, "mean_from_the_stack_with_no_layer": 0.037}, "r2SCAN": {"vacuum_step_hafnia_less_silica_eV": -0.578, "slab_gap_eV": 2.988, "highest_filled_state_shares": {"O": 0.94, "Si": 0.0, "Hf": 0.05, "Ho": 0.01, "W": 0.0}, "lowest_empty_state_shares": {"O": 0.4, "Si": 0.02, "Hf": 0.0, "Ho": 0.03, "W": 0.55}, "threshold_shift_V": -1.346, "largest_force_left_eV_per_angstrom": 0.105, "dopants": {"Ho": {"effective_coordination_number": 5.33, "oxygen_bond_angstrom": 2.265, "share_of_its_oxygens_on_Si": 0.3, "share_of_its_oxygens_on_Hf": 0.4}, "W": {"effective_coordination_number": 4.64, "oxygen_bond_angstrom": 1.855, "share_of_its_oxygens_on_Si": 0.38, "share_of_its_oxygens_on_Hf": 0.29}}, "Si_O_Si_bridges": 42, "oxygens_on_one_Si": 12, "O_O_bonds": 0}, "structure_from_the_learned_potentials": {"cell_angstrom": [10.5, 10.5, 30.0], "elements": "O O O O O Si O Si O O O O Si O Si O Si O Si O O O O Si O Si Si Si O Si O O O Si O Si Si O Si Si O O Si O O Si O Si O O O O O O O Si Si O O O O Si O O O O O O Si O O Si O O O O Hf O Hf Hf Hf Hf O O O O O O O Hf O O O O O O Hf O Hf Hf O O O O O O Hf O O O O Hf O Hf O O O Hf O Hf O O O O Hf O O O O O Hf Hf Hf O O Hf Hf O O Hf O Hf Hf Hf O O Ho O O O O Ho Ho O O W O O O W O O W O Ho O O W O O", "tags": "11101000101010011001111111101001000111111101001000110011101000000100001011211122222121222121112122121111212211212121222222112212221211111211211211111111111111111111111111", "positions_angstrom": [[4.537, 5.592, 14.309], [2.628, 7.439, 9.777], [6.556, 5.317, 12.589], [7.817, 4.798, 8.092], [2.643, 3.192, 11.827], [1.522, 1.25, 6.342], [5.402, 3.393, 7.836], [4.64, 0.647, 6.473], [7.424, 3.197, 14.087], [2.52, 8.545, 5.522], [4.131, 4.511, 9.941], [1.077, 5.396, 6.822], [5.265, 0.87, 9.658], [9.558, 6.74, 8.054], [8.636, 4.002, 6.936], [9.447, 0.783, 14.441], [2.329, 7.292, 11.34], [3.071, 0.876, 6.228], [10.462, 2.067, 8.695], [2.719, 8.746, 12.009], [0.125, 9.721, 12.722], [7.498, 6.088, 10.185], [3.201, 0.696, 12.391], [10.322, 5.656, 11.461], [0.567, 1.794, 12.492], [3.086, 6.05, 13.848], [4.896, 1.791, 16.195], [1.106, 8.886, 6.239], [0.74, 6.988, 11.613], [4.436, 5.568, 5.841], [0.708, 10.421, 5.779], [0.803, 2.759, 9.928], [4.964, 9.688, 5.839], [10.241, 6.297, 6.634], [1.336, 2.779, 5.736], [8.124, 1.884, 10.631], [4.119, 3.338, 11.112], [6.764, 1.315, 10.02], [3.375, 10.12, 11.26], [9.867, 0.71, 12.908], [3.099, 6.155, 12.205], [9.895, 5.302, 9.942], [2.011, 4.146, 6.368], [0.926, 2.882, 15.198], [1.316, 8.785, 7.866], [4.153, 4.334, 8.32], [4.278, 2.04, 10.163], [5.995, 3.208, 6.311], [0.04, 7.7, 5.856], [4.352, 5.691, 7.461], [2.347, 7.487, 14.267], [0.032, 8.694, 15.298], [7.597, 3.036, 6.206], [9.241, 5.176, 5.967], [2.587, 10.055, 9.782], [1.081, 2.978, 11.477], [7.702, 5.086, 11.487], [9.753, 3.099, 7.677], [8.955, 5.762, 12.301], [5.626, 4.54, 5.446], [3.855, 8.33, 7.761], [4.02, 8.399, 6.131], [4.667, 7.1, 5.395], [5.421, 1.825, 5.707], [1.115, 1.322, 7.887], [4.902, 10.075, 10.614], [2.792, 3.655, 7.722], [5.012, 0.698, 8.057], [2.661, 8.774, 8.783], [3.067, 4.83, 5.327], [7.96, 3.5, 11.013], [8.626, 5.834, 9.022], [8.613, 1.048, 11.941], [5.782, 3.13, 20.752], [2.173, 2.063, 24.672], [5.63, 2.57, 17.351], [4.069, 9.609, 20.521], [5.792, 5.62, 21.043], [7.422, 8.46, 24.245], [2.171, 5.874, 23.15], [0.422, 8.462, 24.248], [0.422, 3.21, 24.247], [7.422, 6.987, 22.857], [9.18, 0.365, 20.964], [0.421, 9.712, 22.663], [2.114, 3.621, 17.448], [0.423, 1.739, 22.857], [5.673, 7.316, 24.671], [0.423, 4.462, 22.665], [5.423, 6.868, 19.512], [9.17, 9.754, 24.618], [0.792, 7.804, 19.558], [3.99, 5.322, 19.109], [3.574, 7.906, 19.504], [9.171, 2.063, 24.671], [7.437, 0.372, 18.998], [3.923, 8.46, 24.248], [7.421, 1.738, 22.857], [5.87, 1.802, 19.197], [5.671, 5.874, 23.149], [3.895, 8.857, 16.447], [1.854, 6.172, 16.961], [7.407, 5.865, 18.866], [4.878, 2.786, 14.838], [2.172, 7.314, 24.673], [9.156, 3.079, 20.852], [5.671, 0.625, 23.147], [9.172, 7.314, 24.673], [6.56, 8.517, 18.753], [2.037, 10.34, 14.662], [3.92, 4.46, 22.666], [0.256, 9.556, 20.423], [7.421, 9.711, 22.661], [2.216, 6.383, 19.042], [3.92, 9.71, 22.664], [5.65, 0.411, 20.974], [2.169, 9.755, 24.621], [2.171, 0.625, 23.148], [0.422, 6.988, 22.858], [9.172, 0.626, 23.146], [5.672, 2.064, 24.672], [5.671, 4.506, 24.623], [8.958, 8.356, 20.424], [0.39, 5.3, 19.053], [7.422, 3.21, 24.248], [3.922, 1.738, 22.858], [0.439, 2.491, 19.11], [3.922, 6.987, 22.861], [7.42, 4.461, 22.664], [2.169, 4.505, 24.624], [7.485, 4.312, 20.527], [9.172, 5.875, 23.148], [7.295, 9.516, 20.506], [9.106, 5.647, 21.001], [2.171, 5.569, 20.958], [0.49, 3.96, 20.621], [3.849, 3.934, 20.628], [9.171, 4.504, 24.621], [2.165, 10.391, 20.631], [9.125, 1.668, 19.226], [5.672, 9.756, 24.621], [9.474, 6.749, 19.298], [7.217, 6.681, 16.891], [3.922, 3.21, 24.249], [9.212, 1.427, 9.49], [5.637, 8.323, 20.995], [9.214, 2.724, 15.476], [3.307, 1.475, 16.275], [2.148, 2.993, 21.051], [7.572, 2.993, 18.97], [5.709, 0.328, 16.148], [2.699, 2.015, 14.09], [9.055, 9.771, 16.771], [3.884, 2.282, 19.361], [10.428, 10.346, 18.616], [1.276, 4.578, 16.23], [9.013, 1.442, 17.106], [2.1, 4.938, 14.5], [0.506, 4.348, 12.068], [5.4, 9.218, 17.151], [5.346, 7.059, 17.349], [9.996, 4.687, 16.4], [6.008, 4.272, 14.057], [6.812, 5.263, 15.444], [2.21, 1.538, 18.335], [5.036, 3.437, 12.412], [9.01, 7.515, 17.475], [1.226, 8.963, 14.055], [4.662, 10.342, 18.581], [7.029, 8.651, 16.181]]}, "structure_after_r2SCAN": {"cell_angstrom": [10.5, 10.5, 30.0], "elements": "O O O O O Si O Si O O O O Si O Si O Si O Si O O O O Si O Si Si Si O Si O O O Si O Si Si O Si Si O O Si O O Si O Si O O O O O O O Si Si O O O O Si O O O O O O Si O O Si O O O O Hf O Hf Hf Hf Hf O O O O O O O Hf O O O O O O Hf O Hf Hf O O O O O O Hf O O O O Hf O Hf O O O Hf O Hf O O O O Hf O O O O O Hf Hf Hf O O Hf Hf O O Hf O Hf Hf Hf O O Ho O O O O Ho Ho O O W O O O W O O W O Ho O O W O O", "tags": "11101000101010011001111111101001000111111101001000110011101000000100001011211122222121222121112122121111212211212121222222112212221211111211211211111111111111111111111111", "positions_angstrom": [[4.514, 5.491, 14.211], [2.607, 7.41, 9.724], [6.523, 5.31, 12.514], [7.817, 4.798, 8.092], [2.633, 3.157, 11.804], [1.522, 1.25, 6.342], [5.402, 3.393, 7.836], [4.64, 0.647, 6.473], [7.349, 3.041, 13.876], [2.52, 8.545, 5.522], [4.094, 4.51, 9.92], [1.077, 5.396, 6.822], [5.249, 0.873, 9.65], [9.558, 6.74, 8.054], [8.636, 4.002, 6.936], [9.45, 0.629, 14.311], [2.363, 7.221, 11.287], [3.071, 0.876, 6.228], [10.462, 2.067, 8.695], [2.76, 8.679, 11.954], [0.139, 9.679, 12.456], [7.508, 6.114, 10.168], [3.17, 0.653, 12.352], [10.32, 5.643, 11.459], [0.541, 1.753, 12.43], [3.063, 5.928, 13.737], [4.844, 1.696, 15.923], [1.106, 8.886, 6.239], [0.766, 6.964, 11.623], [4.436, 5.568, 5.841], [0.708, 10.421, 5.779], [0.798, 2.77, 9.908], [4.964, 9.688, 5.839], [10.241, 6.297, 6.634], [1.336, 2.779, 5.736], [8.111, 1.898, 10.593], [4.078, 3.303, 11.047], [6.733, 1.366, 9.99], [3.387, 10.085, 11.24], [9.868, 0.613, 12.774], [3.125, 6.048, 12.086], [9.904, 5.308, 9.933], [2.011, 4.146, 6.368], [0.834, 2.772, 15.078], [1.316, 8.785, 7.866], [4.153, 4.334, 8.32], [4.202, 2.01, 10.09], [5.995, 3.208, 6.311], [0.04, 7.7, 5.856], [4.352, 5.691, 7.461], [2.31, 7.358, 14.114], [-0.102, 8.503, 14.906], [7.597, 3.036, 6.206], [9.241, 5.176, 5.967], [2.59, 10.042, 9.773], [1.071, 2.958, 11.461], [7.695, 5.093, 11.461], [9.753, 3.099, 7.677], [8.948, 5.769, 12.281], [5.626, 4.54, 5.446], [3.855, 8.33, 7.761], [4.02, 8.399, 6.131], [4.667, 7.1, 5.395], [5.421, 1.825, 5.707], [1.115, 1.322, 7.887], [4.914, 10.068, 10.598], [2.792, 3.655, 7.722], [5.012, 0.698, 8.057], [2.661, 8.774, 8.783], [3.067, 4.83, 5.327], [7.989, 3.514, 10.966], [8.626, 5.834, 9.022], [8.591, 1.02, 11.869], [5.781, 3.082, 20.363], [2.165, 1.989, 24.232], [5.639, 2.509, 17.005], [4.06, 9.555, 20.088], [5.79, 5.566, 20.606], [7.414, 8.387, 23.804], [2.163, 5.801, 22.709], [0.414, 8.388, 23.807], [0.415, 3.137, 23.807], [7.415, 6.914, 22.416], [9.175, 0.293, 20.556], [0.414, 9.639, 22.222], [2.16, 3.617, 17.203], [0.415, 1.666, 22.417], [5.665, 7.242, 24.231], [0.415, 4.388, 22.224], [5.423, 6.805, 19.08], [9.162, 9.681, 24.178], [0.808, 7.766, 19.15], [3.996, 5.261, 18.691], [3.568, 7.85, 19.083], [9.163, 1.989, 24.23], [7.428, 0.284, 18.603], [3.915, 8.387, 23.808], [7.413, 1.664, 22.416], [5.891, 1.726, 18.834], [5.664, 5.8, 22.709], [3.902, 8.815, 15.994], [1.838, 6.158, 16.572], [7.43, 5.823, 18.457], [4.752, 2.709, 14.592], [2.164, 7.24, 24.233], [9.125, 3.005, 20.484], [5.663, 0.551, 22.706], [9.164, 7.24, 24.232], [6.64, 8.391, 18.308], [1.908, 10.214, 14.525], [3.912, 4.387, 22.226], [0.259, 9.502, 20.011], [7.414, 9.638, 22.221], [2.226, 6.341, 18.638], [3.912, 9.637, 22.223], [5.653, 0.334, 20.557], [2.162, 9.682, 24.181], [2.163, 0.552, 22.707], [0.414, 6.915, 22.418], [9.164, 0.552, 22.706], [5.664, 1.991, 24.231], [5.663, 4.432, 24.183], [8.978, 8.301, 20.034], [0.384, 5.285, 18.59], [7.414, 3.136, 23.807], [3.914, 1.665, 22.418], [0.267, 2.594, 18.573], [3.914, 6.913, 22.42], [7.412, 4.388, 22.224], [2.161, 4.432, 24.184], [7.472, 4.263, 20.104], [9.164, 5.801, 22.708], [7.297, 9.428, 20.081], [9.141, 5.566, 20.556], [2.151, 5.488, 20.527], [0.402, 3.952, 20.156], [3.842, 3.857, 20.179], [9.164, 4.43, 24.18], [2.161, 10.372, 20.221], [9.092, 1.599, 18.854], [5.664, 9.682, 24.18], [9.48, 6.732, 18.878], [7.256, 6.694, 16.536], [3.914, 3.136, 23.808], [9.2, 1.42, 9.455], [5.624, 8.265, 20.538], [9.137, 2.692, 15.255], [3.264, 1.382, 16.117], [2.07, 2.894, 20.369], [7.564, 2.943, 18.579], [5.683, 0.279, 15.734], [2.575, 1.912, 14.055], [9.036, 9.762, 16.32], [3.93, 2.158, 19.01], [10.478, 10.374, 18.244], [1.21, 4.52, 16.026], [8.895, 1.363, 16.774], [2.073, 4.767, 14.3], [0.477, 4.319, 12.049], [5.398, 9.149, 16.726], [5.344, 7.03, 16.924], [9.908, 4.644, 16.091], [5.964, 4.161, 13.913], [6.836, 5.13, 15.247], [2.091, 1.569, 18.185], [5.11, 3.39, 12.23], [9.046, 7.53, 17.085], [1.196, 8.832, 13.802], [4.718, 10.218, 18.181], [7.05, 8.637, 15.762]]}, "notes_on_the_results": {"known_limit": "Where our DFT code holds a lanthanide's 4f shell in the core, it uses pslibrary's PAW files with an added f projector. That projector was set by agreement with VASP, so a repeat in VASP isn't wholly independent. "}, "run_times": ["melt and quench of 2 cells with the learned potential PET-MAD, 64 runs (170 atoms): 2,266 to 6,085 s each on 4 vCPUs (AMD EPYC, Intel Xeon).", "r²SCAN relaxation in our DFT code, 127 runs (170 atoms): 151 to 2,371 s each on 16 vCPUs (AMD EPYC, Intel Xeon).", "HSE06 single point in our DFT code, 4 runs (170 atoms): 523 to 592 s each on 16 vCPUs (AMD EPYC)."]}